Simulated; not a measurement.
{"formula": "Cs2CaH4", "space_group": "I4/mmm", "property": "band gap under pressure", "method": {"name": "r²SCAN, from cells of slightly less and more volume with the shape and atoms relaxed, at 0 K", "program": "dft", "known_error": "In our tests of r²SCAN on nine mostly stiff crystals without moments, the gap's dE/d ln V was on average 1.0 eV from the measured one and its dE/dP 7 meV per GPa, though a soft crystal's error per GPa can be many times that."}, "notes": ["The remaining notes are on the crystal's structure and ground state.", "The gap in r²SCAN is typically 20 to 30% too narrow, by our tests."], "caution": "Some of these results are doubtful; see the notes after them.", "values": {"gap_slope_with_pressure_meV_per_GPa": -40.9, "gap_slope_with_log_volume_eV": 0.67, "least_direct_gap_slope_with_log_volume_eV": 0.56, "hydrostatic_bulk_modulus_GPa": 16.4}, "structure": {"cell": {"a": 4.59, "c": 15.526}, "sites": [["Cs", "4e", 0, 0, 0.352], ["Ca", "2a", 0, 0, 0], ["H", "4c", 0, 0.5, 0], ["H", "4e", 0, 0, 0.1481]], "relaxed_in": "r²SCAN", "starting_structure": "a calculated one from the Materials Project"}, "ground_state": {"method": "r²SCAN", "program": "dft", "energy_above_hull_meV_per_atom": 0, "band_gap_eV": 3.45, "magnetic_order": "none"}, "notes_on_the_results": {"notes": ["With 2% less and more volume (steps of 0.02 in ln V), and the shape and atoms relaxed, the pressure changes by +0.35 and −0.31 GPa, which is a bulk modulus of 16.4 GPa. Each 1% of volume changes a by 0.30% and c by 0.41%.", "The r²SCAN gap changes by −14 meV when squeezed and by +13 meV when stretched, so dE/d ln V is 0.67 eV and dE/dP is −40.9 meV per GPa.", "The least direct gap changes by −12 meV when squeezed and by +10 meV when stretched, so its dE/d ln V is 0.56 eV and its dE/dP is −34.1 meV per GPa.", "A slope of under 1 eV in the volume is within the method's error, so even its sign is unsure."]}, "run_times": {"this_property": ["r²SCAN relaxation in a fixed cell, 5 runs (7 atoms, 243 k-points): from 8 s (2 steps) to 13 s (3 steps) on 4 vCPUs (AMD EPYC), summing to 54 s.", "r²SCAN single point with band energies, 3 runs (7 atoms, 75 k-points, bands at 41 k-points): 6 to 7 s each on 4 vCPUs (AMD EPYC), summing to 20 s.", "Together these used 4.9 vCPU-minutes."]}}